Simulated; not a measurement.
{"formula": "GaAlO3", "space_group": "Pna2_1", "property": "electric field gradients and quadrupole couplings", "method": {"name": "r²SCAN", "program": "dft", "known_error": "In our tests on 74 crystals, 83 quadrupole couplings of various elements lay typically 10% from the measured ones, and within 25% four times in five, though small ones can be far off."}, "notes": ["The gradients are for atoms at rest. Vzz is the tensor's principal value of largest size. A coupling is the size of eQVzz/h, for the isotope's tabulated quadrupole moment Q (Stone, IAEA, INDC(NDS)-0833, 2021). A site's number counts its element's sites in the structure's order.", "The remaining notes are on the crystal's structure and ground state.", "The gap in r²SCAN is typically 20 to 30% too narrow, by our tests."], "caution": "Some of these results are doubtful; see the notes after them.", "structure": {"cell": {"a": 4.931, "b": 8.504, "c": 9.164}, "sites": [["Ga", "4a", 0.1726, 0.032, 0], ["Ga", "4a", 0.19, 0.3516, 0.2147], ["Al", "4a", 0.171, 0.3457, 0.7979], ["Al", "4a", 0.1863, 0.6634, 0.9933], ["O", "4a", 0.0064, 0.173, 0.8577], ["O", "4a", 0.009, 0.4894, 0.3686], ["O", "4a", 0.0236, 0.824, 0.8801], ["O", "4a", 0.1439, 0.3354, 0.604], ["O", "4a", 0.1572, 0.6706, 0.629], ["O", "4a", 0.1568, 0.0072, 0.5977]], "relaxed_in": "r²SCAN", "starting_structure": "a calculated one from the Materials Project"}, "values": {"sites": {"Ga1": {"Vzz_1e21_V_per_m2": 4.6, "asymmetry": 0.84, "isotope": "69Ga", "quadrupole_coupling_size_MHz": 19.0, "highest_NQR_line_MHz": 10.6}, "Ga2": {"Vzz_1e21_V_per_m2": 3.45, "asymmetry": 0.56, "isotope": "69Ga", "quadrupole_coupling_size_MHz": 14.3, "highest_NQR_line_MHz": 7.5}, "Al1": {"Vzz_1e21_V_per_m2": -0.79, "asymmetry": 0.84, "Vzz_axis": "towards a neighbouring O", "isotope": "27Al", "quadrupole_coupling_size_MHz": 2.81, "highest_NQR_line_MHz": 0.764}, "Al2": {"Vzz_1e21_V_per_m2": -2.68, "asymmetry": 0.35, "Vzz_axis": "towards a neighbouring O", "isotope": "27Al", "quadrupole_coupling_size_MHz": 9.51, "highest_NQR_line_MHz": 2.79}, "O1": {"Vzz_1e21_V_per_m2": -7.06, "asymmetry": 0.47, "isotope": "17O", "quadrupole_coupling_size_MHz": 4.37, "highest_NQR_line_MHz": 1.26}, "O2": {"Vzz_1e21_V_per_m2": 1.45, "asymmetry": 0.45, "isotope": "17O", "quadrupole_coupling_size_MHz": 0.9, "highest_NQR_line_MHz": 0.261}, "O3": {"Vzz_1e21_V_per_m2": 3.13, "asymmetry": 0.6, "isotope": "17O", "quadrupole_coupling_size_MHz": 1.94, "highest_NQR_line_MHz": 0.548}, "O4": {"Vzz_1e21_V_per_m2": 1.82, "asymmetry": 0.1, "isotope": "17O", "quadrupole_coupling_size_MHz": 1.13, "highest_NQR_line_MHz": 0.338}, "O5": {"Vzz_1e21_V_per_m2": -9.55, "asymmetry": 0.39, "isotope": "17O", "quadrupole_coupling_size_MHz": 5.91, "highest_NQR_line_MHz": 1.72}, "O6": {"Vzz_1e21_V_per_m2": -8.02, "asymmetry": 0.54, "isotope": "17O", "quadrupole_coupling_size_MHz": 4.96, "highest_NQR_line_MHz": 1.42}}}, "ground_state": {"method": "r²SCAN", "program": "dft", "energy_above_hull_meV_per_atom": 27, "magnetic_order": "none"}, "notes_on_the_results": {"notes": ["By Löwdin's projections, Al1's p orbital along the axis of Vzz holds 0.38 electrons, and the two across it 0.38 each on average; Al2's p orbital along the axis of Vzz holds 0.43 electrons, and the two across it 0.41 each on average. These counts move charge from anions to cations, so they compare only between sites with like neighbours, and to about 0.03 electron. In our tests an imbalance of under 0.2 electron followed the gradient poorly.", "Where the asymmetry is near 1, Vzz's sign and axis say little."]}, "run_times": {"this_property": ["r²SCAN single point with electric field gradients (40 atoms, 108 k-points): 15 s on 16 vCPUs (AMD EPYC).", "r²SCAN single point (40 atoms, 108 k-points): 25 s on 16 vCPUs (AMD EPYC).", "Together these used 11 vCPU-minutes."]}}